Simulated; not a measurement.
{"formula": "SrAu2O4", "space_group": "I4_1/a", "property": "point defect", "of": {"defect": "O vacancy"}, "method": {"name": "r²SCAN supercell at one k-point, searched from several starting structures in PBEsol, corrected for its size, and set against HSE06's band edges", "program": "VASP 6.6.1, with our DFT code for the band edges and the permittivity, and pydefect 0.10.1 for the correction", "known_error": "Seven anion vacancies' levels were 0.6 eV from measured ones on average; formation energies were 0.5 eV off for Schottky and Frenkel pairs, nearly all in halides, and a like calculation of neutral oxygen vacancies was 0.8 eV off."}, "notes": ["Charges from +2 to −2 were calculated, in a supercell of 70 atoms whose images lie 10.2 Å apart. There, at one mean-value k-point, away from Γ, VASP relaxed twelve defect structures with PBEsol, and then, with r²SCAN, the best at each charge that the defect held. A relaxation stops, often at its first step in the second functional, once it is predicted to gain under 4 meV more in the first or 8 meV in the second, and that gain is counted. One that runs out of steps may have up to 50 meV left. The size correction (after Kumagai and Oba) uses a static permittivity of 8.9 to 10.8 by axis.", "The remaining notes are on the crystal's structure and ground state.", "In our tests on compounds of Rh, Ir, Pd, Pt or Au with oxygen or a halogen, the gap in r²SCAN was typically 30 to 50% narrower than HSE06's, which may itself be too wide.", "With spin–orbit coupling a gap in r²SCAN is usually too narrow, so it needn't be nearer the real one than the gap without."], "caution": "Some of these results are doubtful; see the notes after them.", "structure": {"origin_choice": 2, "cell": {"a": 6.213, "c": 10.188}, "sites": [["Sr", "4a", 0, 0.25, 0.125], ["Au", "8d", 0, 0, 0.5], ["O", "16f", 0.151, 0.4692, 0.3268]], "relaxed_in": "r²SCAN", "starting_structure": "a measured one from the Crystallography Open Database"}, "values": {"host_band_gap_eV": 3.25, "stable_charges": [0, -1, -2], "transition_levels": [{"charges": "0/-1", "above_valence_band_eV": 2.47, "below_conduction_band_eV": 0.79}, {"charges": "-1/-2", "above_valence_band_eV": 3.12, "below_conduction_band_eV": 0.13}], "formation_energy_with_fermi_level_at_valence_band_top_eV": {"0": 1.34, "-1": 3.81, "-2": 6.93}, "formation_energy_with_fermi_level_in_mid_gap_eV": 1.34, "growth_for_these_energies": {"chemical_potentials_from_elements_at_0_K_eV": {"O": -0.88}, "in_equilibrium_with": ["elemental Au", "solid Sr₅Au₂O₈ from the Materials Project"]}, "unpaired_electrons": {"0": 0, "-1": 1, "-2": 0}, "capture_of_a_carrier": {"charge_before": -1, "captures": "hole", "zero_phonon_line_eV": 2.47, "relaxation_energy_eV": 0.36, "mean_phonon_energy_meV": 41, "huang_rhys_factor": 8.7, "classical_barrier_to_nonradiative_capture_eV": 3.11, "emission_peak_if_radiative_eV": 2.11, "emission_width_at_300_K_eV": 0.35}}, "ground_state": {"method": "r²SCAN", "program": "our DFT code", "energy_above_hull_meV_per_atom": 0, "magnetic_order": "none"}, "notes_on_the_results": {"notes": ["Aligned by the mean electrostatic potential, HSE06's valence-band top lies 0.92 eV below r²SCAN's, and its conduction-band bottom 0.43 eV above r²SCAN's, whose gap is 1.90 eV with the supercell's settings. These values leave out spin–orbit coupling, which narrows the ground state's gap by 0.11 eV. Unless it is said below, a deep level stays put while those edges move, so its depth changes by that edge's shift.", "At a charge of 0, its 2 nearest Au (at first 2.01 Å away) move about 0.2 Å inwards. At a charge of −1, with one unpaired electron and 80% of the atoms' spin on two Au and two O, its 2 nearest Au (at first 2.01 Å away) move about 0.2 Å inwards. At a charge of −2, its 2 nearest Au (at first 2.01 Å away) move about 0.25 Å inwards.", "By these energies the crystal can't form from O₂ at 1000 K and 1 bar (−1.10 eV for O), so the growth that needs the least of that gas is taken, whether or not it is the best.", "At a charge of −1 the defect can capture a hole from the valence-band top, which frees 2.47 eV. The atoms then move, by 2.5 amu^½ Å in mass-weighted distance, and give 0.36 eV to phonons, so the emission peaks at 2.11 eV. Of that relaxation, 0.11 eV is the correction for the cell's size, mostly for the ions' polarisation beyond it. The motion and its forces are only those within the cell. By the forces that set off that motion, the phonons' mean energy is 41 meV, and so the Huang–Rhys factor is 8.7. That makes the band 0.29 eV wide at half its height in the cold, and 0.35 eV at 300 K. The two states' parabolas cross 3.1 eV up, which is the classical barrier to capture without light. Any error in HSE06's gap passes into these energies. Stiff modes rule the phonons' mean energy, so the Huang–Rhys factor is a lower bound. In our tests in GaN, this method's emission peaks were 0.15 to 0.9 eV too low.", "That near the conduction-band bottom, and at so high a charge, (−1/−2) may not lie in the gap at all, given the error of the correction for the cell's size.", "The level (−1/−2) lies inside r²SCAN's own conduction band, and would leave the gap if it moved with that edge to HSE06's. HSE06 often makes so wide a gap too narrow, by a few tenths of an eV or, in the widest, by over 2 eV, so levels may lie further from one edge or both than is given, and one just inside the true gap may be missed. The edges' error also passes into the formation energies of charged states, and of those with a shallow or localised carrier."]}, "run_times": {"this_property": ["Our DFT code, r²SCAN single point (14 atoms, 4×4×4 k-mesh): 8 s on 4 vCPUs (AMD EPYC).", "Our DFT code, HSE06 single point with band energies (14 atoms, 4×4×4 k-mesh, bands at 2 k-points): 44 s on 16 vCPUs (AMD EPYC).", "Our DFT code, r²SCAN single point with band energies (14 atoms, 5×5×5 k-mesh, bands at 4 k-points): 10 s on 4 vCPUs (AMD EPYC).", "Our DFT code, r²SCAN DFPT Γ-point phonons, permittivity and Born charges with their ground state (14 atoms, 75 k-points, further k-points of its own for the field's response): 20 s on 16 vCPUs (AMD EPYC).", "pydefect, finite-size charge corrections, 12 runs: 2 to 3 s each on 4 vCPUs (AMD EPYC), summing to 26 s.", "Its runs, timed or not, include those on the perfect crystal, and any on an element, but not those behind its hull of competing phases."]}}